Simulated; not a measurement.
{"material": "monolayer InSe on Ru(10-10)", "family": "contacts to monolayer semiconductors", "design": {"channel": "InSe", "contact": "Ru", "face": "(10-10)"}, "system": "monolayer InSe on Ru(10-10)", "channel": "InSe", "contact": "Ru", "contact_structure": "hcp", "contact_face": "(10-10)", "method": "One unstrained sheet on a slab of the contact, relaxed in r²SCAN+rVV10 by our DFT code, with 0.1 eV of Gaussian smearing, from a structure that the learned potential PET-MAD had chosen and relaxed. The free sheet's HSE06 band edges, with spin–orbit shifts from r²SCAN in VASP, are placed by the electrostatic potential at the sheet's innermost atoms. The values are the cells' weighted mean.", "check_against_measurements": {"summary": "Against published spectra of 18 monolayers on clean conductors (such as those of Bruix et al.), hole barriers were 0.20 eV off (root mean square, and 0.64 at worst), and the change from one channel to another 0.13 eV off, while three monolayer transistors' electron barriers (Xing et al. and Liu et al.) were 0.16 to 0.63 eV under the calculated ones. The change from one contact to another is much less sure: in those spectra it was 0.23 eV off, no better than predicting no change (0.20), and in devices, mostly of thicker flakes that were calculated as one sheet, it was 0.34 eV off against 0.42, a gain that rests on one laboratory's series, with only 5 of 14 large calculated changes measured at half their size or more. One more measured contact gave no result, as its relaxation didn't settle. A later comparison, with one spectrum each of MoSSe, WSSe, PtTe₂, phosphorene, arsenene and PbI₂ (such as that of Sakano et al.), was worse: their hole barriers were 0.38 eV off (0.73 for phosphorene), and a change of channel 0.41 eV, against 0.73 for predicting none. Beyond those, only the dichalcogenides of Mo and W, PtSe₂, InSe and GaSe were compared. The other properties, the metallic compounds and most of the other contacts weren't.", "properties": {"electron barrier": {"bar": "missed, with an error of 0.23 eV in a change of contact in spectra, against 0.20 for predicting no change, though it met the bar in devices and, over all the spectra, for a change of channel", "least_change_taken_as_resolved": "0.45 eV"}, "hole barrier": {"bar": "missed, with an error of 0.23 eV in a change of contact in spectra, against 0.20 for predicting no change, though it met the bar in devices and, over all the spectra, for a change of channel", "least_change_taken_as_resolved": "0.45 eV"}}, "failed": {"a barrier's change between two contacts, against spectra": "an error in a change of 0.23 eV, against a bar of 0.40 and 0.20 for predicting no change, though it beat that against devices"}}, "limits": "This is an ideal, clean and static contact to an undoped sheet, unlike a metal that is evaporated straight onto one. The free sheet's edges are moved rigidly, which leaves out the contact's screening of the gap and the mixing of their states. Barriers read from transistors can be far lower. Only pure Fe, Co and Ni have spin, and no charge density wave is looked for, though a contact's free top layer can relax into one. The sheet can shift one thin slab's work function by up to about 0.3 eV.", "caution": "Some of these results are doubtful; see the notes after them.", "definitions": "The electron barrier is the sheet's conduction edge less the Fermi level, and the hole barrier the Fermi level less its valence edge. The spacing is between the two facing planes of atoms. The work of separation parts the two without letting either relax.", "free_sheet": {"structure": "GaSe type", "lattice_A": [4.007, 4.007], "ionisation_energy_eV": 6.473, "electron_affinity_eV": 4.061}, "values": {"electron_barrier_eV": 1.066, "hole_barrier_eV": 1.346, "work_function_of_slab_underside_eV": 4.856, "vacuum_level_change_on_adding_sheet_eV": 0.35, "rigid_work_of_separation_J_per_m2": 3.869, "spacing_between_outer_planes_A": 1.838}, "cells": [{"contact_thickness": "8 planes", "contact_strains": [0.0215, -0.0287], "area_A2": 125.15, "weight": 0.5, "values": {"electron_barrier_eV": 1.083, "hole_barrier_eV": 1.329, "work_function_of_slab_underside_eV": 4.856, "vacuum_level_change_on_adding_sheet_eV": 0.35, "rigid_work_of_separation_J_per_m2": 4.239, "spacing_between_outer_planes_A": 1.773}, "largest_force_eV_per_A": 0.015, "structure_from_learned_potential": {"cell_A": [[0.0, 6.941, 0.0], [-18.032, -3.47, 0.0], [0.0, 0.0, 30.101]], "symbols": ["In", "In", "Se", "Se", "In", "In", "Se", "Se", "In", "In", "Se", "Se", "In", "In", "Se", "Se", "In", "In", "Se", "Se", "In", "In", "Se", "Se", "In", "In", "Se", "Se", "In", "In", "Se", "Se", "In", "In", "Se", "Se", "Ru", "Ru", "Ru", "Ru", "Ru", "Ru", "Ru", "Ru", "Ru", "Ru", "Ru", "Ru", "Ru", "Ru", "Ru", "Ru", "Ru", "Ru", "Ru", "Ru", "Ru", "Ru", "Ru", "Ru", "Ru", "Ru", "Ru", "Ru", "Ru", "Ru", "Ru", "Ru", "Ru", "Ru", "Ru", "Ru", "Ru", "Ru", "Ru", "Ru", "Ru", "Ru", "Ru", "Ru", "Ru", "Ru", "Ru", "Ru", "Ru", "Ru", "Ru", "Ru", "Ru", "Ru", "Ru", "Ru", "Ru", "Ru", "Ru", "Ru", "Ru", "Ru", "Ru", "Ru", "Ru", "Ru", "Ru", "Ru", "Ru", "Ru", "Ru", "Ru", "Ru", "Ru", "Ru", "Ru", "Ru", "Ru", "Ru", "Ru", "Ru", "Ru", "Ru", "Ru", "Ru", "Ru", "Ru", "Ru"], "positions_A": [[-16.408, 6.269, 19.541], [-16.685, 6.247, 16.695], [-16.301, 8.557, 20.846], [-16.609, 9.79, 16.555], [-12.077, 6.154, 20.633], [-10.587, 6.047, 18.296], [-12.481, 8.618, 21.492], [-11.284, 8.365, 17.197], [-14.174, 9.605, 19.652], [-13.819, 9.332, 16.803], [-14.427, 11.958, 20.866], [-13.09, 12.48, 16.335], [-8.172, 6.347, 21.69], [-7.785, 5.989, 18.867], [-8.459, 8.697, 22.925], [-8.26, 7.796, 16.053], [-10.084, 9.776, 21.088], [-9.112, 9.478, 18.367], [-10.464, 12.033, 22.452], [-9.978, 11.288, 16.24], [-4.28, 6.455, 21.528], [-5.099, 6.884, 18.776], [-4.046, 8.73, 22.904], [-4.726, 8.574, 16.253], [-6.263, 9.862, 21.885], [-6.447, 10.133, 19.044], [-6.125, 12.245, 23.101], [-6.43, 12.008, 16.021], [-0.537, 6.312, 20.126], [-1.179, 6.548, 17.359], [-0.07, 8.648, 21.311], [-1.414, 9.214, 17.175], [-2.407, 9.868, 21.163], [-3.587, 10.017, 18.622], [-1.958, 12.269, 22.176], [-3.461, 12.217, 17.064], [-0.046, -0.027, 14.692], [-1.592, 2.227, 14.732], [-4.88, -0.316, 14.69], [-3.212, 4.483, 14.678], [-6.548, 1.892, 14.654], [-9.811, -0.623, 14.677], [-8.168, 4.105, 14.631], [-11.51, 1.56, 14.735], [-14.799, -0.958, 14.678], [-13.164, 3.791, 14.641], [-16.422, 1.252, 14.702], [-0.83, 4.559, 13.912], [-2.439, -0.139, 13.9], [-5.678, 4.231, 13.867], [-4.037, 2.062, 13.911], [-7.354, -0.479, 13.881], [-10.671, 3.923, 13.911], [-9.052, 1.755, 13.887], [-12.289, -0.756, 13.96], [-15.591, 3.634, 13.902], [-13.943, 1.416, 13.934], [-17.235, -1.113, 13.896], [-17.212, 2.366, 12.367], [-0.82, 1.104, 12.367], [-4.098, 5.521, 12.367], [-2.459, 3.312, 12.367], [-5.738, 0.789, 12.367], [-9.016, 5.205, 12.367], [-7.377, 2.997, 12.367], [-10.655, 0.473, 12.367], [-13.934, -2.051, 12.367], [-12.295, 2.682, 12.367], [-15.573, 0.158, 12.367], [-18.032, 0.0, 11.602], [-1.639, 5.679, 11.602], [-4.918, 3.155, 11.602], [-3.279, 0.946, 11.602], [-6.557, 5.363, 11.602], [-9.836, 2.839, 11.602], [-8.196, 0.631, 11.602], [-11.475, -1.893, 11.602], [-14.754, 2.524, 11.602], [-13.114, 0.316, 11.602], [-16.393, -2.208, 11.602], [-16.393, 1.262, 10.004], [-18.032, 3.47, 10.004], [-3.279, 4.417, 10.004], [-1.639, 2.208, 10.004], [-4.918, -0.316, 10.004], [-8.196, 4.101, 10.004], [-6.557, 1.893, 10.004], [-9.836, -0.631, 10.004], [-13.114, 3.786, 10.004], [-11.475, 1.577, 10.004], [-14.754, -0.946, 10.004], [-17.212, -1.104, 9.223], [-0.82, 4.574, 9.223], [-4.098, 2.051, 9.223], [-2.459, -0.158, 9.223], [-5.738, 4.259, 9.223], [-9.016, 1.735, 9.223], [-7.377, -0.473, 9.223], [-10.655, 3.944, 9.223], [-13.934, 1.42, 9.223], [-12.295, -0.789, 9.223], [-15.573, 3.628, 9.223], [-15.573, 0.158, 7.685], [-17.212, 2.366, 7.685], [-2.459, 3.312, 7.685], [-0.82, 1.104, 7.685], [-4.098, 5.521, 7.685], [-7.377, 2.997, 7.685], [-5.738, 0.789, 7.685], [-9.016, 5.205, 7.685], [-12.295, 2.682, 7.685], [-10.655, 0.473, 7.685], [-13.934, -2.051, 7.685], [-16.393, -2.208, 7.0], [-18.032, 0.0, 7.0], [-3.279, 0.946, 7.0], [-1.639, 5.679, 7.0], [-4.918, 3.155, 7.0], [-8.196, 0.631, 7.0], [-6.557, 5.363, 7.0], [-9.836, 2.839, 7.0], [-13.114, 0.316, 7.0], [-11.475, -1.893, 7.0], [-14.754, 2.524, 7.0]]}, "structure_after_dft": {"cell_A": [[0.0, 6.941, 0.0], [-18.032, -3.47, 0.0], [0.0, 0.0, 30.101]], "symbols": ["In", "In", "Se", "Se", "In", "In", "Se", "Se", "In", "In", "Se", "Se", "In", "In", "Se", "Se", "In", "In", "Se", "Se", "In", "In", "Se", "Se", "In", "In", "Se", "Se", "In", "In", "Se", "Se", "In", "In", "Se", "Se", "Ru", "Ru", "Ru", "Ru", "Ru", "Ru", "Ru", "Ru", "Ru", "Ru", "Ru", "Ru", "Ru", "Ru", "Ru", "Ru", "Ru", "Ru", "Ru", "Ru", "Ru", "Ru", "Ru", "Ru", "Ru", "Ru", "Ru", "Ru", "Ru", "Ru", "Ru", "Ru", "Ru", "Ru", "Ru", "Ru", "Ru", "Ru", "Ru", "Ru", "Ru", "Ru", "Ru", "Ru", "Ru", "Ru", "Ru", "Ru", "Ru", "Ru", "Ru", "Ru", "Ru", "Ru", "Ru", "Ru", "Ru", "Ru", "Ru", "Ru", "Ru", "Ru", "Ru", "Ru", "Ru", "Ru", "Ru", "Ru", "Ru", "Ru", "Ru", "Ru", "Ru", "Ru", "Ru", "Ru", "Ru", "Ru", "Ru", "Ru", "Ru", "Ru", "Ru", "Ru", "Ru", "Ru", "Ru", "Ru"], "positions_A": [[-16.202, 5.57, 19.456], [-16.688, 6.159, 16.75], [-16.102, 7.793, 20.85], [-16.022, 10.208, 16.271], [-11.829, 5.401, 20.49], [-10.309, 6.263, 18.342], [-12.383, 7.838, 21.402], [-11.184, 8.539, 17.234], [-14.027, 8.695, 19.439], [-13.947, 8.273, 16.614], [-14.156, 11.139, 20.503], [-12.926, 12.394, 16.333], [-7.922, 5.245, 21.567], [-7.448, 6.47, 18.814], [-8.185, 7.738, 22.572], [-8.293, 7.867, 16.066], [-10.007, 8.973, 20.985], [-8.788, 9.525, 18.433], [-10.31, 11.236, 22.384], [-9.898, 11.36, 16.33], [-4.085, 5.428, 21.561], [-4.598, 6.311, 18.92], [-3.838, 7.849, 22.74], [-4.768, 8.461, 16.273], [-6.009, 9.041, 21.737], [-6.256, 10.618, 19.347], [-5.91, 11.316, 23.2], [-6.393, 12.042, 16.057], [-0.242, 5.342, 19.659], [-0.695, 5.03, 16.757], [0.118, 7.66, 20.977], [-1.192, 8.161, 16.866], [-2.133, 8.963, 21.076], [-3.332, 9.035, 18.549], [-1.642, 11.389, 21.866], [-3.351, 11.476, 17.248], [-0.064, 0.036, 14.871], [-1.598, 2.232, 14.698], [-4.889, -0.319, 14.706], [-3.221, 4.468, 14.787], [-6.559, 1.884, 14.664], [-9.812, -0.632, 14.71], [-8.158, 4.112, 14.667], [-11.502, 1.557, 14.772], [-14.77, -0.912, 14.791], [-13.175, 3.715, 14.714], [-16.443, 1.246, 14.838], [-0.846, 4.577, 13.919], [-2.456, -0.163, 13.91], [-5.676, 4.243, 13.901], [-4.064, 2.075, 13.969], [-7.356, -0.485, 13.928], [-10.67, 3.91, 13.981], [-9.052, 1.749, 13.913], [-12.295, -0.802, 13.988], [-15.615, 3.626, 13.925], [-13.937, 1.392, 13.894], [-17.203, -1.108, 13.917], [-17.212, 2.366, 12.403], [-0.82, 1.104, 12.403], [-4.098, 5.521, 12.403], [-2.459, 3.312, 12.403], [-5.738, 0.789, 12.403], [-9.016, 5.205, 12.403], [-7.377, 2.997, 12.403], [-10.655, 0.473, 12.403], [-13.934, -2.051, 12.403], [-12.295, 2.682, 12.403], [-15.573, 0.158, 12.403], [-18.032, 0.0, 11.635], [-1.639, 5.679, 11.635], [-4.918, 3.155, 11.635], [-3.279, 0.946, 11.635], [-6.557, 5.363, 11.635], [-9.836, 2.839, 11.635], [-8.196, 0.631, 11.635], [-11.475, -1.893, 11.635], [-14.754, 2.524, 11.635], [-13.114, 0.316, 11.635], [-16.393, -2.208, 11.635], [-16.393, 1.262, 10.045], [-18.032, 3.47, 10.045], [-3.279, 4.417, 10.045], [-1.639, 2.208, 10.045], [-4.918, -0.316, 10.045], [-8.196, 4.101, 10.045], [-6.557, 1.893, 10.045], [-9.836, -0.631, 10.045], [-13.114, 3.786, 10.045], [-11.475, 1.577, 10.045], [-14.754, -0.946, 10.045], [-17.212, -1.104, 9.265], [-0.82, 4.574, 9.265], [-4.098, 2.051, 9.265], [-2.459, -0.158, 9.265], [-5.738, 4.259, 9.265], [-9.016, 1.735, 9.265], [-7.377, -0.473, 9.265], [-10.655, 3.944, 9.265], [-13.934, 1.42, 9.265], [-12.295, -0.789, 9.265], [-15.573, 3.628, 9.265], [-15.573, 0.158, 7.725], [-17.212, 2.366, 7.725], [-2.459, 3.312, 7.725], [-0.82, 1.104, 7.725], [-4.098, 5.521, 7.725], [-7.377, 2.997, 7.725], [-5.738, 0.789, 7.725], [-9.016, 5.205, 7.725], [-12.295, 2.682, 7.725], [-10.655, 0.473, 7.725], [-13.934, -2.051, 7.725], [-16.393, -2.208, 7.01], [-18.032, 0.0, 7.01], [-3.279, 0.946, 7.01], [-1.639, 5.679, 7.01], [-4.918, 3.155, 7.01], [-8.196, 0.631, 7.01], [-6.557, 5.363, 7.01], [-9.836, 2.839, 7.01], [-13.114, 0.316, 7.01], [-11.475, -1.893, 7.01], [-14.754, 2.524, 7.01]]}}, {"contact_thickness": "10 planes", "contact_strains": [0.0215, -0.0287], "area_A2": 125.15, "weight": 0.5, "values": {"electron_barrier_eV": 1.049, "hole_barrier_eV": 1.363, "work_function_of_slab_underside_eV": 4.856, "vacuum_level_change_on_adding_sheet_eV": 0.349, "rigid_work_of_separation_J_per_m2": 3.5, "spacing_between_outer_planes_A": 1.903}, "largest_force_eV_per_A": 0.039, "structure_from_learned_potential": {"cell_A": [[0.0, 6.941, 0.0], [-18.032, -3.47, 0.0], [0.0, 0.0, 32.101]], "symbols": ["In", "In", "Se", "Se", "In", "In", "Se", "Se", "In", "In", "Se", "Se", "In", "In", "Se", "Se", "In", "In", "Se", "Se", "In", "In", "Se", "Se", "In", "In", "Se", "Se", "In", "In", "Se", "Se", "In", "In", "Se", "Se", "Ru", "Ru", "Ru", "Ru", "Ru", "Ru", "Ru", "Ru", "Ru", "Ru", "Ru", "Ru", "Ru", "Ru", "Ru", "Ru", "Ru", "Ru", "Ru", "Ru", "Ru", "Ru", "Ru", "Ru", "Ru", "Ru", "Ru", "Ru", "Ru", "Ru", "Ru", "Ru", "Ru", "Ru", "Ru", "Ru", "Ru", "Ru", "Ru", "Ru", "Ru", "Ru", "Ru", "Ru", "Ru", "Ru", "Ru", "Ru", "Ru", "Ru", "Ru", "Ru", "Ru", "Ru", "Ru", "Ru", "Ru", "Ru", "Ru", "Ru", "Ru", "Ru", "Ru", "Ru", "Ru", "Ru", "Ru", "Ru", "Ru", "Ru", "Ru", "Ru", "Ru", "Ru", "Ru", "Ru", "Ru", "Ru", "Ru", "Ru", "Ru", "Ru", "Ru", "Ru", "Ru", "Ru", "Ru", "Ru", "Ru", "Ru", "Ru", "Ru", "Ru", "Ru", "Ru", "Ru", "Ru", "Ru", "Ru", "Ru", "Ru", "Ru", "Ru", "Ru", "Ru", "Ru", "Ru", "Ru", "Ru", "Ru"], "positions_A": [[-15.865, 6.072, 22.239], [-16.152, 5.968, 19.366], [-15.74, 8.412, 23.492], [-16.446, 8.739, 19.375], [-11.584, 6.102, 23.109], [-10.016, 6.128, 20.81], [-11.987, 8.558, 23.998], [-11.21, 8.26, 19.564], [-13.72, 9.638, 22.237], [-13.7, 9.556, 19.362], [-13.874, 11.898, 23.636], [-13.004, 12.567, 18.62], [-7.705, 6.113, 23.735], [-7.117, 6.516, 20.908], [-7.766, 8.558, 24.81], [-8.214, 7.722, 18.319], [-9.685, 9.752, 23.413], [-9.097, 9.602, 20.64], [-9.881, 11.967, 24.86], [-9.976, 11.347, 18.641], [-3.699, 6.204, 23.866], [-4.242, 6.668, 21.123], [-3.673, 8.568, 25.079], [-4.603, 8.5, 18.57], [-5.622, 9.692, 23.636], [-6.176, 9.662, 20.712], [-5.706, 11.925, 25.1], [-6.297, 11.849, 18.54], [0.011, 6.181, 23.024], [-0.782, 5.988, 20.346], [0.481, 8.535, 24.077], [-0.717, 8.458, 19.193], [-1.819, 9.76, 23.58], [-2.794, 9.289, 20.98], [-1.508, 12.037, 24.888], [-2.956, 11.669, 19.526], [-0.011, 0.012, 17.037], [-1.6, 2.204, 16.996], [-4.908, -0.353, 17.046], [-3.185, 4.471, 17.062], [-6.524, 1.887, 16.984], [-9.818, -0.631, 17.0], [-8.136, 4.132, 17.036], [-11.522, 1.553, 17.097], [-14.816, -0.978, 17.044], [-13.194, 3.77, 17.025], [-16.426, 1.265, 17.006], [-0.814, 4.58, 16.258], [-2.442, -0.177, 16.246], [-5.676, 4.226, 16.223], [-4.047, 2.053, 16.235], [-7.364, -0.472, 16.205], [-10.666, 3.906, 16.277], [-9.052, 1.774, 16.235], [-12.301, -0.771, 16.283], [-15.612, 3.626, 16.242], [-13.946, 1.416, 16.275], [-17.222, -1.088, 16.24], [-17.212, 2.366, 14.719], [-0.82, 1.104, 14.719], [-4.098, 5.521, 14.719], [-2.459, 3.312, 14.719], [-5.738, 0.789, 14.719], [-9.016, 5.205, 14.719], [-7.377, 2.997, 14.719], [-10.655, 0.473, 14.719], [-13.934, -2.051, 14.719], [-12.295, 2.682, 14.719], [-15.573, 0.158, 14.719], [-18.032, 0.0, 13.946], [-1.639, 5.679, 13.946], [-4.918, 3.155, 13.946], [-3.279, 0.946, 13.946], [-6.557, 5.363, 13.946], [-9.836, 2.839, 13.946], [-8.196, 0.631, 13.946], [-11.475, -1.893, 13.946], [-14.754, 2.524, 13.946], [-13.114, 0.316, 13.946], [-16.393, -2.208, 13.946], [-16.393, 1.262, 12.362], [-18.032, 3.47, 12.362], [-3.279, 4.417, 12.362], [-1.639, 2.208, 12.362], [-4.918, -0.316, 12.362], [-8.196, 4.101, 12.362], [-6.557, 1.893, 12.362], [-9.836, -0.631, 12.362], [-13.114, 3.786, 12.362], [-11.475, 1.577, 12.362], [-14.754, -0.946, 12.362], [-17.212, -1.104, 11.588], [-0.82, 4.574, 11.588], [-4.098, 2.051, 11.588], [-2.459, -0.158, 11.588], [-5.738, 4.259, 11.588], [-9.016, 1.735, 11.588], [-7.377, -0.473, 11.588], [-10.655, 3.944, 11.588], [-13.934, 1.42, 11.588], [-12.295, -0.789, 11.588], [-15.573, 3.628, 11.588], [-15.573, 0.158, 10.001], [-17.212, 2.366, 10.001], [-2.459, 3.312, 10.001], [-0.82, 1.104, 10.001], [-4.098, 5.521, 10.001], [-7.377, 2.997, 10.001], [-5.738, 0.789, 10.001], [-9.016, 5.205, 10.001], [-12.295, 2.682, 10.001], [-10.655, 0.473, 10.001], [-13.934, -2.051, 10.001], [-16.393, -2.208, 9.223], [-18.032, 0.0, 9.223], [-3.279, 0.946, 9.223], [-1.639, 5.679, 9.223], [-4.918, 3.155, 9.223], [-8.196, 0.631, 9.223], [-6.557, 5.363, 9.223], [-9.836, 2.839, 9.223], [-13.114, 0.316, 9.223], [-11.475, -1.893, 9.223], [-14.754, 2.524, 9.223], [-14.754, -0.946, 7.685], [-16.393, 1.262, 7.685], [-1.639, 2.208, 7.685], [-18.032, 3.47, 7.685], [-3.279, 4.417, 7.685], [-6.557, 1.893, 7.685], [-4.918, -0.316, 7.685], [-8.196, 4.101, 7.685], [-11.475, 1.577, 7.685], [-9.836, -0.631, 7.685], [-13.114, 3.786, 7.685], [-15.573, 3.628, 7.0], [-17.212, -1.104, 7.0], [-2.459, -0.158, 7.0], [-0.82, 4.574, 7.0], [-4.098, 2.051, 7.0], [-7.377, -0.473, 7.0], [-5.738, 4.259, 7.0], [-9.016, 1.735, 7.0], [-12.295, -0.789, 7.0], [-10.655, 3.944, 7.0], [-13.934, 1.42, 7.0]]}, "structure_after_dft": {"cell_A": [[0.0, 6.941, 0.0], [-18.032, -3.47, 0.0], [0.0, 0.0, 32.101]], "symbols": ["In", "In", "Se", "Se", "In", "In", "Se", "Se", "In", "In", "Se", "Se", "In", "In", "Se", "Se", "In", "In", "Se", "Se", "In", "In", "Se", "Se", "In", "In", "Se", "Se", "In", "In", "Se", "Se", "In", "In", "Se", "Se", "Ru", "Ru", "Ru", "Ru", "Ru", "Ru", "Ru", "Ru", "Ru", "Ru", "Ru", "Ru", "Ru", "Ru", "Ru", "Ru", "Ru", "Ru", "Ru", "Ru", "Ru", "Ru", "Ru", "Ru", "Ru", "Ru", "Ru", "Ru", "Ru", "Ru", "Ru", "Ru", "Ru", "Ru", "Ru", "Ru", "Ru", "Ru", "Ru", "Ru", "Ru", "Ru", "Ru", "Ru", "Ru", "Ru", "Ru", "Ru", "Ru", "Ru", "Ru", "Ru", "Ru", "Ru", "Ru", "Ru", "Ru", "Ru", "Ru", "Ru", "Ru", "Ru", "Ru", "Ru", "Ru", "Ru", "Ru", "Ru", "Ru", "Ru", "Ru", "Ru", "Ru", "Ru", "Ru", "Ru", "Ru", "Ru", "Ru", "Ru", "Ru", "Ru", "Ru", "Ru", "Ru", "Ru", "Ru", "Ru", "Ru", "Ru", "Ru", "Ru", "Ru", "Ru", "Ru", "Ru", "Ru", "Ru", "Ru", "Ru", "Ru", "Ru", "Ru", "Ru", "Ru", "Ru", "Ru", "Ru", "Ru", "Ru"], "positions_A": [[-15.828, 5.964, 22.215], [-16.152, 5.849, 19.361], [-15.683, 8.312, 23.465], [-16.495, 8.614, 19.42], [-11.543, 6.024, 23.045], [-9.969, 6.225, 20.774], [-11.958, 8.469, 23.944], [-11.231, 8.33, 19.533], [-13.693, 9.553, 22.182], [-13.794, 9.544, 19.318], [-13.808, 11.805, 23.584], [-12.969, 12.605, 18.582], [-7.623, 5.973, 23.733], [-7.079, 6.532, 20.955], [-7.697, 8.469, 24.686], [-8.272, 7.82, 18.371], [-9.677, 9.672, 23.378], [-8.985, 9.6, 20.639], [-9.84, 11.885, 24.81], [-9.961, 11.376, 18.66], [-3.663, 6.107, 23.894], [-4.192, 6.667, 21.175], [-3.56, 8.498, 25.072], [-4.63, 8.537, 18.565], [-5.493, 9.685, 23.694], [-6.108, 9.71, 20.816], [-5.664, 11.869, 25.199], [-6.27, 11.886, 18.521], [0.075, 6.113, 23.114], [-0.785, 5.975, 20.458], [0.579, 8.465, 24.13], [-0.714, 8.368, 19.167], [-1.686, 9.708, 23.59], [-2.728, 9.257, 21.023], [-1.475, 11.964, 24.946], [-2.935, 11.65, 19.571], [-0.015, 0.015, 17.015], [-1.615, 2.177, 16.98], [-4.921, -0.335, 17.049], [-3.185, 4.462, 17.074], [-6.553, 1.856, 16.975], [-9.8, -0.626, 17.011], [-8.13, 4.14, 17.039], [-11.519, 1.568, 17.087], [-14.817, -0.97, 17.044], [-13.19, 3.784, 17.032], [-16.429, 1.272, 17.014], [-0.829, 4.576, 16.237], [-2.458, -0.176, 16.229], [-5.682, 4.234, 16.21], [-4.081, 2.068, 16.229], [-7.367, -0.47, 16.192], [-10.655, 3.912, 16.271], [-9.051, 1.766, 16.227], [-12.3, -0.772, 16.263], [-15.602, 3.625, 16.24], [-13.944, 1.416, 16.236], [-17.228, -1.07, 16.211], [-17.212, 2.366, 14.713], [-0.82, 1.104, 14.713], [-4.098, 5.521, 14.713], [-2.459, 3.312, 14.713], [-5.738, 0.789, 14.713], [-9.016, 5.205, 14.713], [-7.377, 2.997, 14.713], [-10.655, 0.473, 14.713], [-13.934, -2.051, 14.713], [-12.295, 2.682, 14.713], [-15.573, 0.158, 14.713], [-18.032, 0.0, 13.947], [-1.639, 5.679, 13.947], [-4.918, 3.155, 13.947], [-3.279, 0.946, 13.947], [-6.557, 5.363, 13.947], [-9.836, 2.839, 13.947], [-8.196, 0.631, 13.947], [-11.475, -1.893, 13.947], [-14.754, 2.524, 13.947], [-13.114, 0.316, 13.947], [-16.393, -2.208, 13.947], [-16.393, 1.262, 12.363], [-18.032, 3.47, 12.363], [-3.279, 4.417, 12.363], [-1.639, 2.208, 12.363], [-4.918, -0.316, 12.363], [-8.196, 4.101, 12.363], [-6.557, 1.893, 12.363], [-9.836, -0.631, 12.363], [-13.114, 3.786, 12.363], [-11.475, 1.577, 12.363], [-14.754, -0.946, 12.363], [-17.212, -1.104, 11.587], [-0.82, 4.574, 11.587], [-4.098, 2.051, 11.587], [-2.459, -0.158, 11.587], [-5.738, 4.259, 11.587], [-9.016, 1.735, 11.587], [-7.377, -0.473, 11.587], [-10.655, 3.944, 11.587], [-13.934, 1.42, 11.587], [-12.295, -0.789, 11.587], [-15.573, 3.628, 11.587], [-15.573, 0.158, 10.007], [-17.212, 2.366, 10.007], [-2.459, 3.312, 10.007], [-0.82, 1.104, 10.007], [-4.098, 5.521, 10.007], [-7.377, 2.997, 10.007], [-5.738, 0.789, 10.007], [-9.016, 5.205, 10.007], [-12.295, 2.682, 10.007], [-10.655, 0.473, 10.007], [-13.934, -2.051, 10.007], [-16.393, -2.208, 9.234], [-18.032, 0.0, 9.234], [-3.279, 0.946, 9.234], [-1.639, 5.679, 9.234], [-4.918, 3.155, 9.234], [-8.196, 0.631, 9.234], [-6.557, 5.363, 9.234], [-9.836, 2.839, 9.234], [-13.114, 0.316, 9.234], [-11.475, -1.893, 9.234], [-14.754, 2.524, 9.234], [-14.754, -0.946, 7.693], [-16.393, 1.262, 7.693], [-1.639, 2.208, 7.693], [-18.032, 3.47, 7.693], [-3.279, 4.417, 7.693], [-6.557, 1.893, 7.693], [-4.918, -0.316, 7.693], [-8.196, 4.101, 7.693], [-11.475, 1.577, 7.693], [-9.836, -0.631, 7.693], [-13.114, 3.786, 7.693], [-15.573, 3.628, 6.975], [-17.212, -1.104, 6.975], [-2.459, -0.158, 6.975], [-0.82, 4.574, 6.975], [-4.098, 2.051, 6.975], [-7.377, -0.473, 6.975], [-5.738, 4.259, 6.975], [-9.016, 1.735, 6.975], [-12.295, -0.789, 6.975], [-10.655, 3.944, 6.975], [-13.934, 1.42, 6.975]]}}], "notes_on_the_results": {"notes": ["in the first cell, the atoms of the sheet's lowest plane lie from 1.31 to 2.50 Å over the contact's top plane, and the barriers are means over places that differ by up to 0.31 eV", "in the second cell, the atoms of the sheet's lowest plane lie from 1.34 to 2.54 Å over the contact's top plane, and the barriers are means over places that differ by up to 0.22 eV", "a bond in the sheet has changed by over 10%, so the barriers only say where the free sheet's edges would lie"]}, "run_times": ["starting structure from the learned potential PET-MAD, 2 runs (124 to 146 atoms): 169 to 184 s each on 16 vCPUs (AMD EPYC).", "r²SCAN+rVV10 relaxation in our DFT code, 3 runs (124 to 146 atoms): 1,325 to 3,618 s each on 60 vCPUs (AMD EPYC, Intel Xeon).", "r²SCAN+rVV10 single point in our DFT code, 2 runs (124 to 146 atoms): 268 to 273 s each on 60 vCPUs (AMD EPYC, Intel Xeon).", "r²SCAN+rVV10 single points on the whole and its two parts in our DFT code, 2 runs (124 to 146 atoms): 341 to 747 s each on 60 vCPUs (Intel Xeon)."]}